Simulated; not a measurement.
{"formula": "TlScCr2O8", "space_group": "P-3m1", "property": "refractive index and optical absorption", "method": {"name": "r²SCAN by independent particles, moved to HSE06's gap, without excitons, local fields, phonons or spin–orbit coupling", "program": "dft", "known_error": "In our tests on 54 crystals with direct gaps over 1.2 eV, it missed the refractive index measured below the gap by 3% on average, while Abbe numbers were about a quarter too high, and absorption near the edge was often only half the measured."}, "notes": ["If p, d or f levels of Tl form a band edge, spin–orbit coupling mixes them, which can brighten a weak or forbidden transition, though not one that parity forbids.", "The chromate ion also absorbs light below this gap, by an excitation within the ion, so the gap is no edge of absorption. The onsets and the Abbe number are then too high, and the index too low.", "The onsets share the error of HSE06's gap. We have no test on chromates, and in our tests on 35 oxides of other early transition metals with wide gaps, HSE06 lay 1.0 eV above the measured edge of absorption on average.", "The remaining notes are on the crystal's structure and ground state.", "In a chromate or an alkali metal's vanadate, the gap in r²SCAN can be too wide, as four were by 15 to 23% in our tests."], "structure": {"cell": {"a": 5.571, "c": 7.455}, "sites": [["Tl", "1a", 0, 0, 0], ["Sc", "1b", 0, 0, 0.5], ["Cr", "2d", "1/3", "2/3", 0.2587], ["O", "2d", "1/3", "2/3", 0.0445], ["O", "6i", 0.1712, 0.8288, 0.33]], "relaxed_in": "r²SCAN", "starting_structure": "a calculated one, made by putting other elements into a structure from the Materials Project or the Crystallography Open Database and relaxing it with the learned potential PET-OMat"}, "values": {"refractive_index_at_long_wavelengths": 2.06, "electronic_permittivity": 4.26, "refractive_index_at_589_nm": 2.16, "refractive_index_at_589_nm_by_polarisation": {"across c": 2.16, "along c": 2.15}, "birefringence_at_long_wavelengths": 0.006, "birefringence_at_589_nm": 0.009, "abbe_number": 15, "onset_of_direct_absorption_at_1_per_μm_eV": 3.91, "onset_above_band_gap_eV": 0.2, "onset_of_direct_absorption_at_10_per_μm_eV": 4.0, "direct_absorption_at_589_nm_per_μm": 0, "efficiency_of_an_ideal_solar_cell_0.5_μm_thick_by_direct_absorption_percent": 0.1}, "ground_state": {"method": "r²SCAN", "program": "dft", "energy_above_hull_meV_per_atom": 0, "magnetic_order": "none"}, "notes_on_the_results": {"notes": ["Every transition is moved up by 1.06 eV, which makes the least direct gap 3.73 eV, as in HSE06. The band gap in HSE06 is 3.70 eV, and without phonons nothing is absorbed between the two.", "The transition across r²SCAN's least direct gap, at A, is forbidden or nearly so: its Kane energy 2|p|²/m is under 0.01 eV. The first transition at that point whose mean Kane energy is 1 eV or more lies 0.25 eV higher.", "The polarisations' onsets lie close together: their spread, from where one reaches 1 per μm to where all do, is 0.06 eV.", "Up to 11 eV, the mean ε₂, smoothed by 0.1 eV, has peaks of 7.6 at 4.5 eV, 5.8 at 6.1 eV, 5.5 at 7.8 eV and 5.7 at 9.3 eV."]}, "run_times": {"this_property": ["HSE06 single point with band energies (12 atoms, 48 k-points, bands at 4 k-points): 22 s on 16 vCPUs (Intel Xeon).", "r²SCAN single point with independent-particle optics (12 atoms, 100 k-points, 106 bands, k·p interpolation between the k-points): 69 s on 4 vCPUs (Intel Xeon).", "r²SCAN single point with independent-particle optics (12 atoms, 100 k-points, 1 k-point for the optics, 36 empty bands): 17 s on 4 vCPUs (Intel Xeon).", "Together these used 12 vCPU-minutes."]}}